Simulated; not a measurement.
{"what": "The passage of one Sr atom through graphene with a six-atom hole (one ring) whose 6 rim atoms are replaced by O.", "series": ["Metals through graphene with a six-atom hole (one ring) whose 6 rim atoms are replaced by O (the metal changes)", "Sr through openings in graphene (the opening changes)"], "method": "Plane-wave PAW DFT in our DFT code, with a smooth cutoff about 540 eV, Gaussian smearing of 0.05 eV, a dipole correction and a search for lower electronic states at each minimum and top. Structures, and every value that names no other method, are from r²SCAN+rVV10 on a shifted 2×2 k-mesh, at its own lattice constant. The values of HSE06+rVV10, rev-vdW-DF2, RPBE are single points at those structures, and not their own minima or saddles. HSE06's rVV10 has our DFT code's own fitted damping. RPBE has no dispersion. Each value under energies includes the change that r²SCAN+rVV10 gave on a shifted 4×4 k-mesh. The periodic cell is neutral, with one guest, and the sheet free-standing, with no substrate, metal film or field. Energies are static, with no zero-point or thermal terms, and with collinear spin and no spin–orbit coupling.", "search": "The learned potential PET-MAD-S 1.6 proposed the structures: it dropped the atom on up to ten spots of each face (or of one, where they're alike) and put it at 16 random places in the sheet, all within 3.4 Å of the defect's middle. The minima and tops given here were then relaxed in r²SCAN+rVV10, with every atom free and the cell fixed, the tops by a climbing elastic band. The atom was also dropped into the widest channel in r²SCAN+rVV10 itself. The path is the lowest over all those hops, which may be joined through copies by symmetry. Hops that looked far lower than the highest weren't climbed. No path was tried on which the atom stays behind in place of one of the sheet's, so a lower route may exist.", "lab_check": "The barriers are unchecked, as we found no measured one for a metal's passage through a known opening. Against related measurements, mostly on supported sheets or bulk crystals, r²SCAN+rVV10 missed two of our marks. Taking a top under the free atom's energy plus 0.3 eV as passable, it gave 4 of 5 reported outcomes (3 of them inferred with DFT's help), but not the only one that was blocked, Au at bilayer silica. For K on graphene it gave a binding 46% (0.46 eV) stronger, and a height just over 7% lower, than those on graphite, against marks of 25% and 7%. It met our marks on 6 bond lengths in graphene's holes (1.2% off on average; 4 are EXAFS fits of N-doped carbon powders) and on adatoms' sites and magnetism (5 of 6 right, but not Co's site).", "known_errors": "The search can miss a lower path or minimum. A second one, with other random starts and twice the effort, moved 5 of 58 random cases' barriers by over 0.1 eV: one down by 0.4 eV (53%), and four up by 8 to 14%. Another learned potential led DFT to a barrier over 0.1 eV lower in 2 of 27 (by 4 to 5%), and to such a deeper minimum in 1 of 28 (by 7% of its binding). Cells about twice as large moved 10 barriers by 0.05 eV on average (1.5% of their mean, but 45% of the smallest), and their binding energies by up to 7%, though the cases that depend most on the k-mesh weren't among them. In 4 cases VASP, on the same structures, differed by up to 0.02 eV in the barrier (at most 8%) and up to 0.13 eV in the binding energy (29% of that one).", "definitions": "A minimum counts if the guest has pulled none of the sheet's atoms from its place and lies within 4.2 Å of the defect's axis, or else only where no other was found. A landing is the lowest such one that an atom dropped from that side relaxed into, which can lie within the sheet, or at which the proposed paths stopped at over 0.5 Å from the middle on that side, if the way from there has the same top. A barrier is the path's top over that landing, so it leaves out the energy to get away again afterwards. The binding energy is the free atom's and the empty sheet's, less that of the deepest minimum that counts, which needn't lie on the path. A height is over the sheet's middle plane, as that lies about the atom. The solid metal is fcc Sr.", "empty_sheet": {"cell": "C60O6", "unstrained_lattice_constant_A": 2.455, "faces_are_alike": true, "widest_straight_channel_radius_to_the_nuclei_A": 2.83, "buckling_A": 0.0, "cell_moment_muB": {"r²SCAN+rVV10": 0.0, "HSE06+rVV10": 0.0, "rev-vdW-DF2": 0.0, "RPBE": 0.0}, "work_function_of_the_upper_face_eV": 4.06, "about": "This is the lowest form that was found from starts near the plain cut. One whose atoms have hopped to other sites could be lower.", "largest_move_as_the_opening_relaxed_A": 0.04}, "free_atom_moment_muB": {"r²SCAN+rVV10": 0.0, "HSE06+rVV10": 0.0, "rev-vdW-DF2": 0.0, "RPBE": 0.0}, "outcome": "From above the atom relaxes as far as it does from below, so no barrier was found on the way in. What holds it back is the depth of its minimum. In r²SCAN+rVV10 the opening holds the atom 1.3 eV more tightly than the perfect sheet does, so getting away costs more than passing.", "energies": {"barrier_from_above_eV": {"r²SCAN+rVV10": 0.0}, "binding_energy_eV": {"r²SCAN+rVV10": 2.55, "HSE06+rVV10": 2.06, "rev-vdW-DF2": 2.19, "RPBE": 1.46}, "deepest_minimum_over_the_solid_metal_eV": {"r²SCAN+rVV10": -0.57}, "deepest_minimum_over_an_adatom_on_the_perfect_sheet_eV": {"r²SCAN+rVV10": -1.29, "HSE06+rVV10": -1.04, "rev-vdW-DF2": -1.26, "RPBE": -1.1}}, "agreement": {"binding_energy": "The 4 functionals span 1.09 eV (43% of r²SCAN+rVV10's value), and agree on the sign."}, "landing_from_above": {"height_A": -0.01, "nearest_neighbours_A": {"O": [2.79, 2.79, 2.79, 2.79, 2.79, 2.79]}, "guest_hirshfeld_moment_muB": 0.45, "guest_bader_charge_e": 1.38, "largest_move_of_a_sheet_atom_A": 0.03, "cell_moment_muB": {"r²SCAN+rVV10": 0.79, "HSE06+rVV10": 1.0, "rev-vdW-DF2": 0.61, "RPBE": 0.56}, "about_the_moments": "On so coarse a k-mesh a hybrid can give a sheet with little or no gap a false moment.", "work_function_of_the_upper_face_eV": 3.11}, "structures": {"about": "Cartesian positions in Å, from r²SCAN+rVV10, of the guest and of 24 of the sheet's atoms about its way.", "cell": [[14.728, 0.0, 0.0], [-7.364, 12.755, 0.0], [0.0, 0.0, 14.0]], "empty": ["C -1.21 3.51 0.00", "O 0.00 2.83 0.00", "C 2.43 -2.80 0.00", "C 3.66 -3.53 0.00", "O 2.45 -1.41 0.00", "O 2.45 1.41 0.00", "C 3.64 0.70 0.00", "C 1.21 3.51 0.00", "C 2.43 2.80 0.00", "C 3.64 -0.70 0.00", "C 4.89 -1.40 0.00", "C 3.66 3.53 0.00", "C -3.66 -3.53 0.00", "C -3.64 0.70 0.00", "C -1.23 -4.93 0.00", "C -2.43 -2.80 0.00", "C -1.21 -3.51 0.00", "C -3.64 -0.70 0.00", "O -2.45 -1.41 0.00", "O -2.45 1.41 0.00", "C -2.43 2.80 0.00", "C 1.23 -4.93 0.00", "O 0.00 -2.83 0.00", "C 1.21 -3.51 0.00"], "landing_from_above": ["Sr 0.00 0.00 -0.02", "C -1.22 3.51 0.00", "O 0.00 2.79 0.00", "C 2.43 -2.82 0.00", "C 3.66 -3.53 0.00", "O 2.42 -1.40 0.00", "O 2.42 1.40 0.00", "C 3.66 0.70 0.00", "C 1.22 3.51 0.00", "C 2.43 2.82 0.00", "C 3.66 -0.70 0.00", "C 4.89 -1.41 0.00", "C 3.66 3.53 0.00", "C -3.66 -3.53 0.00", "C -3.66 0.70 0.00", "C -1.22 -4.94 0.00", "C -2.43 -2.82 0.00", "C -1.22 -3.51 0.00", "C -3.66 -0.70 0.00", "O -2.42 -1.40 0.00", "O -2.42 1.40 0.00", "C -2.43 2.82 0.00", "C 1.22 -4.94 0.00", "O 0.00 -2.79 0.00", "C 1.23 -3.51 0.00"]}, "run_times": ["relaxation with r²SCAN+rVV10 in our DFT code (2 atoms): 4 s on 8 vCPUs (AMD EPYC).", "starting structures, relaxed by the learned potential PET-MAD-S 1.6 (66 atoms): 47 s on 4 vCPUs (AMD EPYC).", "r²SCAN+rVV10 relaxations in our DFT code, with searches for lower electronic states, 8 runs (66 to 67 atoms): 65 to 619 s each on 16 vCPUs (AMD EPYC, Intel Xeon).", "a search for resting places and paths, by the learned potential PET-MAD-S 1.6 (67 atoms): 117 s on 8 vCPUs (AMD EPYC).", "single points in our DFT code, with searches for lower electronic states, by r²SCAN+rVV10, rev-vdW-DF2, RPBE, 3 runs (1 to 67 atoms): 61 to 1,012 s each on 16 vCPUs (AMD EPYC, AMD EPYC 9755).", "HSE06+rVV10 single point in our DFT code, started from r²SCAN+rVV10's, with searches for lower electronic states, 2 runs (1 to 67 atoms): 23 to 42 s each on one H100.", "HSE06+rVV10 single point in our DFT code, started from r²SCAN+rVV10's, with searches for lower electronic states (66 atoms): 24 s on one H200.", "r²SCAN+rVV10 relaxation of the solid metal in our DFT code (1 atoms): 98 s on 8 vCPUs (Intel Xeon)."]}